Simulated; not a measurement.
{"material": "ErSb on ZnS(110)", "family": "semiconductors under one contact", "design": {"semiconductor": "ZnS", "face": "(110)", "contact": "ErSb"}, "name": "ErSb on ZnS(110)", "semiconductor": "ZnS", "semiconductor_face": "(110)", "contact": "ErSb", "contact_structure": "rock salt", "contact_space_group": "Fm-3m", "spin": "none, so any magnetic order is left out", "terminating_element": null, "segregated_element": null, "method": "Periodic cells of alternating semiconductor and contact, each with two interfaces and its own orientation of the contact, which takes the strain. The learned potential PET-MAD chose each cell's endings and arrangement. Our DFT code then relaxed all but the semiconductor's middle in r²SCAN (PAW, 480 eV). A barrier joins r²SCAN's Fermi level to the bulk's HSE06 band edges through the electrostatic potential in that middle, with spin–orbit coupling in the valence edge. It and the interface energy are means of the cell's two interfaces. The interface energy is against the bulk semiconductor and the strained contact, whose strain energy is the learned potential's, at the chemical potentials given, which are in the middle of any range that is left free, and against the pure element for any added atoms. That with no reservoir has each cell at the potentials that favour it least, of those that the two crystals allow. A relaxation has settled once its forces are under 0.12 eV/Å and the next step promises under 0.03 eV, or once they are under 0.35 eV/Å and two steps have gained under 0.03 eV.", "check_against_measurements": {"summary": "The calculated electron barriers were compared with 84 published values, for cleanly laid metals and a few silicides on 16 semiconductors, and their difference between two semiconductors under one contact was 0.42 eV off (root mean square), or 0.38 eV without two partly finished cases. Diamond, SiC, GaN and ZnO were then set aside, as their barriers had been 0.6 to 1.2 eV off in separate checks of changing the contact, and on the other eleven it was 0.30 eV off, against 0.58 eV for predicting none, with barriers that were 0.16 eV too low on average, and nearly 0.4 eV on ZnS, ZnTe and CdTe. The difference between two contacts on one III–V crystal was worse than predicting none, and so was that between two nitrides or other such compounds on Si or Ge. On Ge, counting a later comparison, six of the seven contacts that were calculated under 0.35 eV measure 0.49 to 0.60. The ordered alloys, InAs, GaSb, AlSb, AlP, BP, BAs, BeTe, CdSe, the polar faces of CdS, compound contacts on any of these but Si and Ge, hole barriers, interface energies and the effect of changing the face are unchecked.", "properties": {"electron barrier": {"bar": "missed, with an error in a change of 0.42 eV, against a bar of 0.40 and 1.50 for predicting no change, once two partly finished cases are counted", "least_change_taken_as_resolved": "0.45 eV"}}, "failed": {"a barrier's change between two contacts on one III–V crystal": "an error in a change of 0.22 eV, against a bar of 0.40 and 0.17 for predicting no change", "a barrier's change between two nitrides or other such compounds on Si or Ge": "an error in a change of 0.36 eV, against a bar of 0.40 and 0.26 for predicting no change"}}, "known_limit": "Where our DFT code holds a lanthanide's 4f shell in the core, it uses pslibrary's PAW files with an added f projector. That projector was set by agreement with VASP, so a repeat in VASP isn't wholly independent.", "notes": ["the 4f electrons of Er are held in the core, as for a trivalent atom", "every interface is clean and at 0 K; the search lets the outer 3 to 4 Å of each crystal mix, which for a reactive metal can take up most or all of the contact, as that may be only 11 Å thick", "the search is short and can miss the lowest arrangement, and the barriers have no image lowering or band bending", "the k-mesh is shifted to leave out the zone's centre, so states at a band's very edge aren't sampled; a negative barrier means that the Fermi level lies in the band, and its size is rough", "VASP supplied the band edges' small steps from the k-mesh to the true extrema, and the spin–orbit shift", "the learned potential was given Y in place of Er"], "caution": "Some of these results are doubtful; see the notes after them.", "electron_barrier_eV": 1.82, "hole_barrier_eV": 1.54, "hse06_band_gap_eV": 3.36, "interface_energy_J_per_m2": -0.72, "interface_energy_with_no_reservoir_J_per_m2": 0.7, "values_are": "means over the cells", "cells_without_a_result": 0, "barrier_standard_error_eV": 0.14, "barrier_standard_error_is": "from the 0.14 eV by which such a contact's cells usually scatter", "chemical_potentials_against_the_elements_eV": {"Zn": -0.98, "S": -0.98, "Er": -1.34, "Sb": -1.34}, "cells": [{"contact_face": "(111)", "contact_strains_percent": [1.4, -0.6], "area_angstrom2": 82.1, "formula": "Er25S52Sb20Zn44", "electron_barrier_eV": 1.82, "hole_barrier_eV": 1.54, "interface_energy_J_per_m2": -0.72, "k_mesh": [4, 4, 1], "largest_force_eV_per_angstrom": 0.038, "relaxation_settled": true, "thickest_mixed_layer_angstrom": 0.0, "contact_atoms": 45, "contact_atoms_over_3.6_angstrom_from_the_semiconductors": 33, "structure_from_the_learned_potential": {"lattice_angstrom": [[-7.62, 0.0, 0.0], [-3.81, -10.776, 0.0], [-2.246, -0.002, 39.573]], "species": ["Sb", "Sb", "Sb", "Sb", "Sb", "Er", "Er", "Er", "Er", "Er", "S", "S", "S", "S", "S", "S", "S", "S", "Zn", "Zn", "Zn", "Zn", "Zn", "Zn", "Zn", "Zn", "S", "S", "S", "S", "S", "S", "S", "S", "Zn", "Zn", "Zn", "Zn", "S", "S", "S", "S", "Zn", "Zn", "Zn", "Zn", "S", "S", "S", "S", "Zn", "Zn", "Zn", "Zn", "S", "S", "S", "S", "Zn", "Zn", "Zn", "Zn", "S", "S", "S", "S", "Zn", "Zn", "Zn", "Zn", "S", "S", "S", "S", "Zn", "Zn", "Zn", "Zn", "S", "S", "S", "S", "Zn", "Zn", "Zn", "Zn", "S", "S", "S", "S", "Zn", "Zn", "Zn", "Zn", "Zn", "Zn", "Zn", "Zn", "S", "S", "S", "S", "S", "S", "S", "S", "Er", "Er", "Er", "Er", "Er", "Sb", "Sb", "Sb", "Sb", "Sb", "Er", "Er", "Er", "Er", "Er", "Sb", "Sb", "Sb", "Sb", "Sb", "Er", "Er", "Er", "Er", "Er", "Sb", "Sb", "Sb", "Sb", "Sb", "Er", "Er", "Er", "Er", "Er"], "cartesian_positions_angstrom": [[-0.921, -1.399, -14.512], [-4.565, -3.524, -14.411], [-8.457, -5.549, -14.325], [-8.395, -9.89, -14.31], [-4.61, -7.979, -14.244], [-5.88, -1.371, -12.82], [-5.801, -5.713, -12.634], [-9.51, -7.735, -12.34], [-5.869, -10.224, -12.29], [-2.151, -3.348, -12.148], [-3.406, -5.795, -11.525], [-3.722, -1.341, -11.308], [-7.94, -1.309, -11.243], [-7.355, -7.047, -11.085], [-9.584, -9.373, -9.765], [-5.749, -3.962, -9.702], [-5.687, -9.451, -9.612], [-1.805, -3.951, -9.461], [-3.853, 0.087, -9.397], [-7.558, -5.36, -9.387], [-7.604, 0.01, -9.344], [-3.805, -5.151, -9.308], [-5.723, -2.739, -7.708], [-9.54, -8.099, -7.755], [-5.729, -8.077, -7.688], [-1.868, -2.611, -7.588], [-3.818, -6.741, -7.64], [-3.831, -1.343, -7.596], [-7.636, -6.765, -7.567], [-7.567, -1.336, -7.508], [-9.517, -9.384, -5.761], [-5.715, -9.412, -5.742], [-5.711, -4.043, -5.744], [-1.912, -4.032, -5.718], [-7.623, -5.38, -5.697], [-3.811, -5.398, -5.716], [-3.82, 0.019, -5.701], [0.021, 0.052, -5.661], [-7.62, -6.735, -3.81], [-3.81, -6.735, -3.81], [-3.81, -1.347, -3.81], [-7.62, -1.347, -3.81], [-5.715, -2.694, -3.81], [-1.905, -2.694, -3.81], [-5.715, -8.082, -3.81], [-9.525, -8.082, -3.81], [-5.715, -4.041, -1.905], [-1.905, -4.041, -1.905], [-5.715, -9.429, -1.905], [-9.525, -9.429, -1.905], [-3.81, 0.0, -1.905], [0.0, 0.0, -1.905], [-3.81, -5.388, -1.905], [-7.62, -5.388, -1.905], [-3.81, -1.347, 0.0], [-7.62, -1.347, 0.0], [-3.81, -6.735, 0.0], [-7.62, -6.735, 0.0], [-5.715, -8.082, 0.0], [-9.525, -8.082, 0.0], [-1.905, -2.694, 0.0], [-5.715, -2.694, 0.0], [-5.715, -9.429, 1.905], [-9.525, -9.429, 1.905], [-1.905, -4.041, 1.905], [-5.715, -4.041, 1.905], [-3.81, -5.388, 1.905], [-7.62, -5.388, 1.905], [0.0, 0.0, 1.905], [-3.81, 0.0, 1.905], [-3.81, -6.735, 3.81], [-7.62, -6.735, 3.81], [-7.62, -1.347, 3.81], [-3.81, -1.347, 3.81], [-1.905, -2.694, 3.81], [-5.715, -2.694, 3.81], [-9.525, -8.082, 3.81], [-5.715, -8.082, 3.81], [-1.897, -4.034, 5.717], [-5.718, -4.044, 5.744], [-9.531, -9.386, 5.76], [-5.713, -9.415, 5.741], [0.012, 0.016, 5.703], [-3.828, 0.049, 5.664], [-7.617, -5.4, 5.718], [-3.805, -5.381, 5.699], [-3.863, -1.343, 7.507], [-3.794, -6.772, 7.566], [-7.6, -1.348, 7.597], [-7.612, -6.746, 7.64], [-1.942, -2.618, 7.59], [-5.701, -8.084, 7.688], [-9.51, -8.104, 7.754], [-5.708, -2.745, 7.711], [-7.622, -5.16, 9.313], [-3.824, -0.0, 9.345], [-3.867, -5.374, 9.392], [-7.576, 0.081, 9.402], [-2.003, -3.96, 9.464], [-5.744, -9.459, 9.612], [-5.676, -3.973, 9.703], [-9.465, -9.38, 9.764], [-4.075, -7.062, 11.088], [-3.49, -1.318, 11.241], [-7.71, -1.351, 11.308], [-8.022, -5.803, 11.524], [-1.659, -3.357, 12.152], [-5.562, -10.233, 12.289], [-9.533, -7.746, 12.34], [-5.625, -5.715, 12.628], [-5.551, -1.377, 12.819], [-6.822, -7.979, 14.244], [-10.659, -9.896, 14.311], [-2.976, -5.555, 14.326], [-6.869, -3.527, 14.412], [-2.894, -1.402, 14.511], [-4.289, -7.758, 16.096], [-8.102, -5.736, 16.136], [-4.273, -3.518, 16.177], [-8.058, -1.332, 16.238], [-8.07, -10.001, 16.147], [-5.575, -5.678, 17.976], [-1.732, -3.536, 17.99], [-5.543, -1.352, 18.006], [-5.55, -9.941, 17.982], [-9.386, -7.836, 17.963], [-10.647, -9.97, 19.784], [-6.838, -7.824, 19.785], [-3.027, -5.674, 19.786], [-6.838, -3.521, 19.784], [-3.028, -1.358, 19.784], [-4.294, -7.837, 21.611], [-8.103, -5.678, 21.598], [-4.328, -3.536, 21.582], [-8.136, -1.352, 21.566], [-8.13, -9.94, 21.591], [-5.616, -1.333, 23.33], [-5.603, -10.002, 23.425], [-9.385, -7.757, 23.476], [-5.569, -5.734, 23.436], [-1.781, -3.517, 23.396]]}, "structure_relaxed_in_r2scan": {"lattice_angstrom": [[-7.62, 0.0, 0.0], [-3.81, -10.776, 0.0], [-2.238, -0.013, 39.37]], "species": ["Sb", "Sb", "Sb", "Sb", "Sb", "Er", "Er", "Er", "Er", "Er", "S", "S", "S", "S", "S", "S", "S", "S", "Zn", "Zn", "Zn", "Zn", "Zn", "Zn", "Zn", "Zn", "S", "S", "S", "S", "S", "S", "S", "S", "Zn", "Zn", "Zn", "Zn", "S", "S", "S", "S", "Zn", "Zn", "Zn", "Zn", "S", "S", "S", "S", "Zn", "Zn", "Zn", "Zn", "S", "S", "S", "S", "Zn", "Zn", "Zn", "Zn", "S", "S", "S", "S", "Zn", "Zn", "Zn", "Zn", "S", "S", "S", "S", "Zn", "Zn", "Zn", "Zn", "S", "S", "S", "S", "Zn", "Zn", "Zn", "Zn", "S", "S", "S", "S", "Zn", "Zn", "Zn", "Zn", "Zn", "Zn", "Zn", "Zn", "S", "S", "S", "S", "S", "S", "S", "S", "Er", "Er", "Er", "Er", "Er", "Sb", "Sb", "Sb", "Sb", "Sb", "Er", "Er", "Er", "Er", "Er", "Sb", "Sb", "Sb", "Sb", "Sb", "Er", "Er", "Er", "Er", "Er", "Sb", "Sb", "Sb", "Sb", "Sb", "Er", "Er", "Er", "Er", "Er"], "cartesian_positions_angstrom": [[-0.914, -1.398, -14.477], [-4.573, -3.512, -14.365], [-8.442, -5.557, -14.281], [-8.396, -9.898, -14.26], [-4.62, -7.968, -14.191], [-5.879, -1.37, -12.791], [-5.802, -5.699, -12.59], [-9.514, -7.724, -12.311], [-5.874, -10.251, -12.281], [-2.164, -3.333, -12.143], [-3.406, -5.779, -11.548], [-3.733, -1.343, -11.318], [-7.94, -1.318, -11.243], [-7.362, -7.044, -11.089], [-9.58, -9.368, -9.769], [-5.747, -3.975, -9.693], [-5.68, -9.451, -9.618], [-1.8, -3.947, -9.475], [-3.848, 0.089, -9.409], [-7.565, -5.374, -9.405], [-7.598, 0.003, -9.356], [-3.794, -5.161, -9.327], [-5.718, -2.738, -7.708], [-9.54, -8.1, -7.759], [-5.728, -8.076, -7.689], [-1.863, -2.608, -7.598], [-3.817, -6.739, -7.648], [-3.828, -1.339, -7.602], [-7.636, -6.766, -7.568], [-7.561, -1.333, -7.511], [-9.516, -9.386, -5.763], [-5.714, -9.413, -5.744], [-5.709, -4.044, -5.744], [-1.912, -4.03, -5.724], [-7.624, -5.376, -5.698], [-3.809, -5.397, -5.719], [-3.819, 0.019, -5.702], [0.02, 0.053, -5.661], [-7.62, -6.735, -3.81], [-3.81, -6.735, -3.81], [-3.81, -1.347, -3.81], [-7.62, -1.347, -3.81], [-5.715, -2.694, -3.81], [-1.905, -2.694, -3.81], [-5.715, -8.082, -3.81], [-9.525, -8.082, -3.81], [-5.715, -4.041, -1.905], [-1.905, -4.041, -1.905], [-5.715, -9.429, -1.905], [-9.525, -9.429, -1.905], [-3.81, 0.0, -1.905], [0.0, 0.0, -1.905], [-3.81, -5.388, -1.905], [-7.62, -5.388, -1.905], [-3.81, -1.347, 0.0], [-7.62, -1.347, 0.0], [-3.81, -6.735, 0.0], [-7.62, -6.735, 0.0], [-5.715, -8.082, 0.0], [-9.525, -8.082, 0.0], [-1.905, -2.694, 0.0], [-5.715, -2.694, 0.0], [-5.715, -9.429, 1.905], [-9.525, -9.429, 1.905], [-1.905, -4.041, 1.905], [-5.715, -4.041, 1.905], [-3.81, -5.388, 1.905], [-7.62, -5.388, 1.905], [0.0, 0.0, 1.905], [-3.81, 0.0, 1.905], [-3.81, -6.735, 3.81], [-7.62, -6.735, 3.81], [-7.62, -1.347, 3.81], [-3.81, -1.347, 3.81], [-1.905, -2.694, 3.81], [-5.715, -2.694, 3.81], [-9.525, -8.082, 3.81], [-5.715, -8.082, 3.81], [-1.898, -4.032, 5.729], [-5.719, -4.046, 5.744], [-9.532, -9.389, 5.767], [-5.715, -9.413, 5.749], [0.009, 0.015, 5.709], [-3.828, 0.049, 5.669], [-7.619, -5.401, 5.726], [-3.805, -5.382, 5.706], [-3.866, -1.335, 7.523], [-3.793, -6.772, 7.581], [-7.602, -1.342, 7.613], [-7.611, -6.744, 7.658], [-1.945, -2.616, 7.612], [-5.702, -8.087, 7.705], [-9.508, -8.108, 7.769], [-5.71, -2.743, 7.713], [-7.634, -5.169, 9.344], [-3.829, -0.008, 9.379], [-3.869, -5.38, 9.421], [-7.577, 0.079, 9.429], [-2.008, -3.954, 9.495], [-5.745, -9.461, 9.642], [-5.685, -3.978, 9.692], [-9.467, -9.372, 9.787], [-4.068, -7.037, 11.126], [-3.493, -1.324, 11.28], [-7.691, -1.348, 11.353], [-8.013, -5.783, 11.575], [-1.642, -3.344, 12.169], [-5.553, -10.262, 12.318], [-9.536, -7.721, 12.348], [-5.628, -5.719, 12.657], [-5.549, -1.374, 12.844], [-6.819, -7.976, 14.253], [-10.652, -9.9, 14.315], [-2.982, -5.555, 14.338], [-6.858, -3.519, 14.422], [-2.896, -1.394, 14.529], [-4.291, -7.772, 16.085], [-8.103, -5.731, 16.118], [-4.271, -3.52, 16.154], [-8.05, -1.33, 16.216], [-8.077, -9.996, 16.128], [-5.568, -5.679, 17.936], [-1.728, -3.534, 17.953], [-5.54, -1.35, 17.972], [-5.548, -9.945, 17.946], [-9.379, -7.832, 17.922], [-10.644, -9.972, 19.731], [-6.833, -7.82, 19.727], [-3.025, -5.675, 19.73], [-6.834, -3.524, 19.728], [-3.025, -1.36, 19.728], [-4.292, -7.836, 21.53], [-8.097, -5.684, 21.517], [-4.322, -3.538, 21.5], [-8.132, -1.354, 21.48], [-8.119, -9.947, 21.509], [-5.62, -1.33, 23.225], [-5.592, -9.998, 23.324], [-9.376, -7.772, 23.355], [-5.563, -5.736, 23.331], [-1.775, -3.528, 23.288]]}}], "notes_on_the_results": {"notes": ["in cell 1 the two interfaces together are rich in the semiconductor's anions, as the search could choose among a face's endings and add atoms; a real contact with fewer to draw on could have another barrier", "a negative interface energy may mean that the two crystals gain by reacting, or may come from where a free chemical potential was put in its range. The barrier is that of the arrangements found, and another search could give a different one", "the search could add or remove atoms at the chemical potentials given, as if from a reservoir, and the interface energy includes what that gained; had the two crystals been their only source, with pure elements left over, the same cells would give 0.70 J/m², or less if those elements reacted in turn", "the calculated gap is 0.2 to 0.4 eV narrower than the measured one"]}, "run_times": ["structure search with the learned potential PET-MAD, 2 runs (139 to 141 atoms): 541 to 798 s each on 16 vCPUs (AMD EPYC).", "r²SCAN relaxation in our DFT code (141 atoms): 172 s on 16 vCPUs (AMD EPYC).", "r²SCAN single point in our DFT code (141 atoms): 1,548 s on 16 vCPUs (Intel Xeon)."]}